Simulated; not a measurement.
{"formula": "Be4Si2O7(OH)2", "space_group": "Cmc2_1", "property": "the elastic constants, and the bulk, shear and Young's moduli", "method": {"name": "small strains, starting from the crystal as relaxed in RPBE", "program": "our DFT code", "run_in": "RPBE", "as_run": ["Our DFT code strained the relaxed crystal, in RPBE."], "in_general": "The cell is strained slightly along each independent direction, its atoms are relaxed, and the elastic constants are read from the stresses, in the ground state's own method and magnetic order. The moduli are Hill's means for a dense polycrystal at 0 K. They say how a perfect crystal gives at first, and nothing of when it yields or breaks. Our DFT code, VASP or ABINIT gives the forces and stresses, and our own scripts fit the constants to them. Outside our DFT code they also relax the atoms, and they correct VASP's stress for its cutoff."}, "notes": ["Our DFT code strained the relaxed crystal, in RPBE."], "structure": {"cell": {"a": 8.888, "b": 15.697, "c": 4.668}, "sites": [["Be", "8b", 0.1751, 0.0512, 0], ["Be", "8b", 0.1756, 0.281, 0.4943], ["H", "4a", 0, 0.1277, 0.8089], ["H", "4a", 0, 0.2045, 0.2953], ["Si", "8b", 0.1761, 0.3845, 0.9963], ["O", "4a", 0, 0.082, 0.9489], ["O", "4a", 0, 0.2497, 0.4371], ["O", "4a", 0, 0.4106, 0.9433], ["O", "8b", 0.2121, 0.2917, 0.8412], ["O", "8b", 0.2156, 0.0424, 0.3468], ["O", "8b", 0.2157, 0.3748, 0.3402]], "relaxed_in": "RPBE", "starting_structure": "a measured one from the Crystallography Open Database"}, "values": {"bulk_modulus_in_GPa": 79, "shear_modulus_in_GPa": 71, "Young's_modulus_in_GPa": 164}, "notes_on_the_results": {"notes": ["Elastic constants in GPa (atoms relaxed under strains of about 1%, x along a and y in the plane of a and b): C₁₁ = 226, C₁₂ = 24.3, C₁₃ = 29.8, C₂₂ = 140, C₂₃ = 19.0, C₃₃ = 217, C₄₄ = 83.6, C₅₅ = 53.2, C₆₆ = 59.9.", "A polycrystal, by Hill's mean: bulk modulus 78.9 GPa, shear modulus 71.3 GPa, Young's modulus 164 GPa, Poisson's ratio 0.15."]}, "run_times": {"this_calculation": ["Our DFT code, RPBE relaxation in a fixed cell for the elastic constants, 7 runs (34 atoms, 60 k-points): from 10 s (4 steps) to 16 s (5 steps) on 16 vCPUs (AMD EPYC), summing to 99 s."]}}